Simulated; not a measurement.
{"formula": "VO(S2O7)(SO4)", "space_group": "P-1", "property": "Bader charges", "method": {"name": "r²SCAN+rVV10, with Bader's analysis of the density", "program": "our DFT code", "known_error": "In our tests on over 100 crystals, our DFT code's and VASP's mean charges of an element differed by 0.01 e in the median, and by about 0.3 e at most, in perchlorates, where our DFT code's match a calculation with all the electrons."}, "notes": ["Sites are numbered by element in the order of the structure's list, and are given only where an element's atoms differ by 0.05 e or more.", "A Bader charge is not an oxidation state: in a salt it's usually smaller, and in an alloy it also counts how the atoms share the space.", "Our own script averages the atoms' charges, and gives any maximum of the density on a bond between two like atoms of a non-metal or metalloid to those atoms.", "The remaining notes are on the crystal's structure and ground state.", "By the formula's charges, its anions' p bands have holes, which r²SCAN+rVV10 tends to spread too far. A real crystal would probably trap those, on single anions or between two, and so have a wider gap.", "r²SCAN+rVV10 can choose the wrong magnetic order, or give one to a crystal that really has none."], "caution": "The crystal's structure or ground state is in some doubt; see the notes after the results.", "values": {"mean_charges_e": {"V": 2.33, "S": 4.01, "O": -1.2}, "charges_of_unlike_sites_e": {"S1": 3.93, "S2": 4.08, "S3": 4.02, "O1": -1.21, "O2": -1.37, "O3": -1.22, "O4": -1.25, "O5": -1.39, "O6": -0.55, "O7": -1.19, "O8": -1.25, "O9": -1.09, "O10": -1.27, "O11": -1.35, "O12": -1.2}, "mean_basin_volumes_Å3": {"V": 6.7, "S": 3.7, "O": 15.0}}, "structure": {"cell": {"a": 5.075, "b": 8.559, "c": 9.418, "alpha": 83.07, "beta": 82.68, "gamma": 87.74}, "sites": [["V", "2i", 0.2384, 0.2739, 0.194], ["S", "2i", 0.1492, 0.2106, 0.7387], ["S", "2i", 0.2258, 0.6936, 0.0361], ["S", "2i", 0.305, 0.7132, 0.6111], ["O", "2i", 0.1091, 0.2058, 0.5924], ["O", "2i", -0.017, 0.244, 0.051], ["O", "2i", 0.0465, 0.6439, 0.6956], ["O", "2i", 0.1687, 0.7737, 0.1797], ["O", "2i", 0.2308, 0.5258, 0.0691], ["O", "2i", 0.2345, 0.1002, 0.2612], ["O", "2i", 0.2779, 0.3447, 0.7747], ["O", "2i", 0.2962, 0.8817, 0.5995], ["O", "2i", 0.2525, 0.0645, 0.8092], ["O", "2i", 0.362, 0.6386, 0.483], ["O", "2i", 0.4839, 0.7595, 0.9755], ["O", "2i", 0.4948, 0.3526, 0.2824]], "relaxed_in": "r²SCAN+rVV10", "starting_structure": "a calculated one from the Alexandria database"}, "ground_state": {"method": "r²SCAN+rVV10", "program": "our DFT code", "energy_above_hull_meV_per_atom": 50, "magnetic_order": "ferromagnetic", "kind_of_order_is_decided_in_this_method": false}, "notes_on_the_results": {"notes": ["The remaining notes are on the crystal's structure and ground state.", "The crystal's relaxation moved far from the starting structure.", "The magnetic order is undecided, since the lowest states are too close to rank with confidence.", "The gap depends on the order: in r²SCAN+rVV10 and on the same k-points, another state, with opposed spins and no net moment, has a gap that is 0.06 eV wider."]}, "run_times": {"this_property": ["Our DFT code, r²SCAN+rVV10 single point with Bader charges (32 atoms, 120 k-points, spin-polarised): 2.0 min on 16 vCPUs (AMD EPYC)."]}}